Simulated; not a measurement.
{"formula": "InVF4", "space_group": "C2/c", "property": "surface energy and band edges", "of": {"face": "(1 0 0)", "termination": "half a plane of In, with F at 1.40 Å beneath it as cut"}, "method": {"name": "r²SCAN+U (U = 1 eV on V) on a slab, with HSE06 for the band edges that are marked so", "program": "dft", "known_error": "Magnets with a gap are untested, and on ten faces of other crystals ionisation energies were on average 0.8 eV too low in r²SCAN and 0.4 eV off in HSE06, and up to 1.7 and 1.1 too low. No slab in those tests had a U."}, "notes": ["The slab was started in the crystal's magnetic order, and no other was tried at the face.", "The moments are sizes, for each element's outermost atoms, however deep those lie. Each is within a sphere whose radius is about 0.4 of its atom's shortest bond, so a change in that bond at the face changes the value by that alone.", "The cut leaves half of one plane on each side, and a face that ends in a whole plane can have very different values.", "The cut breaks 14.3 In–F (2.47 to 2.72 Å) bonds per nm², for the two new faces together.", "In the slab's middle, the orbitals that have a U started from the crystal's own filling. Near its faces they went on from a thinner slab's, which had started from that too. The free atoms were slightly shaken. The outer ions' other fillings weren't searched, and one may lie lower.", "The slab is bare and stoichiometric. A learned potential (PET-OMat) chose its cut and starting positions, from which r²SCAN+U relaxed it, with its middle held. A reconstruction may have been missed.", "The remaining notes are on the crystal's structure and ground state.", "In our tests on five chlorides and bromides, the gap in r²SCAN with a U was up to 1.5 eV too narrow. We have tested no fluoride, whose gap may be several eV too narrow.", "r²SCAN+U can choose the wrong magnetic order, or give one to a crystal that really has none."], "caution": "Some of these results are doubtful; see the notes after them.", "values": {"surface_energy_J_per_m2": 0.16, "ionisation_energy_eV": 4.86, "electron_affinity_eV": 3.8, "ionisation_energy_hse06_eV": 5.14, "electron_affinity_hse06_eV": 3.0, "gap_at_face_eV": 1.06, "tensile_surface_stress_averaged_over_directions_N_per_m": 0.3, "outer_atoms_move_out_from_slab_middle_A": {"In": -0.36}, "moment_within_spheres_of_topmost_atoms_μB": {"V": 1.5}, "their_moment_within_spheres_in_the_crystal_μB": {"V": 1.52}}, "structure": {"cell": {"a": 13.287, "b": 5.118, "c": 5.466, "beta": 107.52}, "sites": [["In", "4e", 0, 0.2329, 0.25], ["V", "4c", 0.25, 0.25, 0], ["F", "8f", 0.1106, 0.3847, 0.9284], ["F", "8f", 0.2089, 0.0555, 0.6817]], "relaxed_in": "r²SCAN+U (U = 1 eV on V)", "starting_structure": "a calculated one from the Alexandria database", "slab": {"atoms": 36, "thickness_A": 19.0, "surface_cell": {"a": 5.12, "b": 5.47, "gamma": 90.0}}}, "ground_state": {"method": "r²SCAN+U", "program": "dft", "energy_above_hull_meV_per_atom": 0, "magnetic_order": "antiferromagnetic"}, "notes_on_the_results": {"notes": ["In HSE06 the crystal and the slab may have their open shells in different states, so its band edges are less sure."]}, "run_times": {"this_property": ["The learned potential PET-OMat, first guess at the structure, which DFT may not use (12 atoms): 10 s on 4 vCPUs (Intel Xeon).", "The learned potential PET-OMat, screening and relaxations of candidate slabs, 3 runs (at most 96 atoms): from 94 s (1 face) to 5.4 min (14 faces) on 16 vCPUs, summing to 8.7 min.", "r²SCAN+U relaxation in a fixed cell, 11 runs (spin-polarised): from 24 s (12 atoms, 72 k-points, 5 steps) to 11 min (48 atoms, 9 k-points, cell with vacuum, 11 steps) on 16 vCPUs (Intel Xeon), summing to 51 min.", "r²SCAN+U single point, 3 runs (12 atoms, spin-polarised): from 29 s to 36 s (both of those: 72 k-points) on 4 vCPUs (Intel Xeon), summing to 96 s.", "r²SCAN+U single point, 11 runs (spin-polarised): from 15 s (12 atoms, 176 k-points) to 3.8 min (72 atoms, 16 k-points, cell with vacuum) on 16 vCPUs (Intel Xeon), summing to 20 min.", "r²SCAN+U single point with band energies, 3 runs (spin-polarised, cell with vacuum): from 98 s (36 atoms, 16 k-points, bands at 38 k-points) to 7.1 min (72 atoms, 9 k-points, bands at 20 k-points) on 16 vCPUs, summing to 14 min.", "r²SCAN+U single point with band energies (12 atoms, 48 k-points, bands at 1 k-point, spin-polarised): 30 s on 4 vCPUs (Intel Xeon).", "HSE06 single point with band energies (12 atoms, 48 k-points, bands at 1 k-point, spin-polarised): 57 s on 16 vCPUs (Intel Xeon).", "HSE06 single point, 2 runs (9 k-points, spin-polarised, cell with vacuum): 40 min (24 atoms) and 4.2 h (48 atoms) on 16 vCPUs (Intel Xeon).", "HSE06 single point, unfinished (48 atoms, 4 k-points, spin-polarised, cell with vacuum): 6.3 h on 16 vCPUs (Intel Xeon).", "HSE06 single point, with its SCF unconverged (48 atoms, 9 k-points, spin-polarised, cell with vacuum): 17 min on 16 vCPUs (Intel Xeon).", "Together these used 208 vCPU-hours.", "These runs were for 4 cuts of its faces together."]}}